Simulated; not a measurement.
{"series": "dissociative adsorption, as the cover of the other sites changes (reaction: AsH₂C(CH₃)₃(g) → AsHC(CH₃)₃* + H*; crystal: Si; face: (001)-2×1; at neighbouring atoms of two dimers in one row (bare Si and bare Si))", "what_changes": "the cover of the other sites", "about": "These values are gathered from the members' own records, and the series may have further members that aren't given here. A pair of members is compared in the methods that have both. The methods disagree on it if two put it in opposite orders, each by more than any stated margin, and it's otherwise too close to tell if one is within that margin. Signs are counted likewise. A percentage is null where the mean size is within the margin. Agreement between methods doesn't show that they're right.", "quantities": [{"quantity": "the adsorption energy, in eV", "methods_and_checks": ["Plane-wave PAW DFT on slabs in the DFT code, with no zero-point terms. A learned potential proposed the structures, r²SCAN+rVV10 converged them, and any other method is a single point on those. This sort of step missed our check against measurements. Against 3 measured activation energies of hydrides' and HCl's sticking on Si(001) and Ge(001), with zero-point terms added and the lowest of our mechanisms for each, r²SCAN+rVV10 was off by 0.33 eV on average (98% of their mean size), and too low in each. On the same structures the error was 0.26 eV (77%) in HSE06-D3(BJ), 0.21 eV (62%) in rev-vdW-DF2, 0.19 eV (57%) in RPBE. An apparent activation energy of sticking is only a rough measure of the saddle's energy from the gas. RPBE has no dispersion term, so can put a state that dispersion binds, as it does a large adsorbed molecule, far too high. The methods' agreement is therefore also counted without it."], "members": [{"member": "H", "r²SCAN+rVV10": -1.19, "HSE06-D3(BJ)": -1.46, "rev-vdW-DF2": -1.24, "RPBE": -0.43, "ωB97M-V": -1.53}, {"member": "none", "note": "Its own record lists a doubt.", "r²SCAN+rVV10": -1.6, "HSE06-D3(BJ)": -1.84, "rev-vdW-DF2": -1.39, "RPBE": -0.47}], "agreement": {"margin": 0.03, "all methods but RPBE": {"on_each_member's_sign": {"agree": 2, "disagree": 0}, "on_each_pair's_order": {"agree": 1, "disagree": 0}}, "all methods": {"on_each_member's_sign": {"agree": 2, "disagree": 0}, "on_each_pair's_order": {"agree": 1, "disagree": 0}}, "HSE06-D3(BJ) against r²SCAN+rVV10": {"on_each_member's_sign": {"agree": 2, "disagree": 0}, "on_each_pair's_order": {"agree": 1, "disagree": 0}, "mean_difference": -0.255, "mean_absolute_difference_as_percent_of_the_mean_size": 18.3, "mean_absolute_difference_in_changes_between_members_as_percent_of_their_mean_size": 7.3}, "rev-vdW-DF2 against r²SCAN+rVV10": {"on_each_member's_sign": {"agree": 2, "disagree": 0}, "on_each_pair's_order": {"agree": 1, "disagree": 0}, "mean_difference": 0.08, "mean_absolute_difference_as_percent_of_the_mean_size": 9.3, "mean_absolute_difference_in_changes_between_members_as_percent_of_their_mean_size": 63.4}, "RPBE against r²SCAN+rVV10": {"on_each_member's_sign": {"agree": 2, "disagree": 0}, "on_each_pair's_order": {"agree": 1, "disagree": 0}, "mean_difference": 0.945, "mean_absolute_difference_as_percent_of_the_mean_size": 67.7, "mean_absolute_difference_in_changes_between_members_as_percent_of_their_mean_size": 90.2}}}, {"quantity": "the reaction energy, in eV", "methods_and_checks": ["Plane-wave PAW DFT on slabs in the DFT code, with no zero-point terms. A learned potential proposed the structures, r²SCAN+rVV10 converged them, and any other method is a single point on those. This sort of step missed our check against measurements. Against 3 measured activation energies of hydrides' and HCl's sticking on Si(001) and Ge(001), with zero-point terms added and the lowest of our mechanisms for each, r²SCAN+rVV10 was off by 0.33 eV on average (98% of their mean size), and too low in each. On the same structures the error was 0.26 eV (77%) in HSE06-D3(BJ), 0.21 eV (62%) in rev-vdW-DF2, 0.19 eV (57%) in RPBE. An apparent activation energy of sticking is only a rough measure of the saddle's energy from the gas. RPBE has no dispersion term, so can put a state that dispersion binds, as it does a large adsorbed molecule, far too high. The methods' agreement is therefore also counted without it."], "members": [{"member": "H", "r²SCAN+rVV10": -2.82, "HSE06-D3(BJ)": -2.99, "rev-vdW-DF2": -2.79, "RPBE": -2.03, "ωB97M-V": -3.21}, {"member": "none", "note": "Its own record lists a doubt.", "r²SCAN+rVV10": -2.65, "HSE06-D3(BJ)": -2.72, "rev-vdW-DF2": -2.23, "RPBE": -1.28}], "agreement": {"margin": 0.03, "all methods but RPBE": {"on_each_member's_sign": {"agree": 2, "disagree": 0}, "on_each_pair's_order": {"agree": 1, "disagree": 0}}, "all methods": {"on_each_member's_sign": {"agree": 2, "disagree": 0}, "on_each_pair's_order": {"agree": 1, "disagree": 0}}, "HSE06-D3(BJ) against r²SCAN+rVV10": {"on_each_member's_sign": {"agree": 2, "disagree": 0}, "on_each_pair's_order": {"agree": 1, "disagree": 0}, "mean_difference": -0.12, "mean_absolute_difference_as_percent_of_the_mean_size": 4.4, "mean_absolute_difference_in_changes_between_members_as_percent_of_their_mean_size": 58.8}, "rev-vdW-DF2 against r²SCAN+rVV10": {"on_each_member's_sign": {"agree": 2, "disagree": 0}, "on_each_pair's_order": {"agree": 1, "disagree": 0}, "mean_difference": 0.225, "mean_absolute_difference_as_percent_of_the_mean_size": 8.2, "mean_absolute_difference_in_changes_between_members_as_percent_of_their_mean_size": 229.4}, "RPBE against r²SCAN+rVV10": {"on_each_member's_sign": {"agree": 2, "disagree": 0}, "on_each_pair's_order": {"agree": 1, "disagree": 0}, "mean_difference": 1.08, "mean_absolute_difference_as_percent_of_the_mean_size": 39.5, "mean_absolute_difference_in_changes_between_members_as_percent_of_their_mean_size": 341.2}}}]}